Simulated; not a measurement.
{"material": "Fm-3m DyH₂(111) on Pm-3m LaSn₃(111)", "family": "joints between two conductors", "design": {"substrate": "LaSn3", "film": "DyH2", "fit": 1}, "method": "One abrupt interface between two stoichiometric slabs in vacuum, at 0 K, with the film strained to the substrate. Indices are on the axes of each space group's standard setting. Each crystal was relaxed beforehand in r²SCAN+rVV10 in VASP. The learned potential PET-MAD ranked its faces and endings, and with D3 chose the arrangement, and but for magnetic metals and some other magnets set the film's thinning and inner displacements and each slab's far face, which DFT holds as they are. r²SCAN+rVV10 in our DFT code (PAW, 480 eV, dipole correction) relaxed up to 6 Å on each side of the interface, and the same atoms of each slab alone, for up to three pairs of endings. The values are those of the pair with the highest work of separation less the cost of its two cuts, which is the potential's less what the bare slabs gain in DFT.", "check_against_measurements": {"summary": "The works were compared with published values for 30 pairs. The 6 pairs of solid elements, whose values rest on estimated surface energies, were 0.27 J/m² off (root mean square), but the 24 of a metal on a carbide, nitride or boride, mostly measured as liquid drops and then raised by 28% (the median by which the solid metals' calculated surface energies exceed their liquids' measured surface tensions), were 1.3 J/m² too high on average, and their differences hardly beat predicting none (1.15 against 1.26 J/m²). The work functions of 41 faces, nearly all of elements, were 0.31 eV off, and 0.11 eV too low on average. Works between other compounds, and the distance, are unchecked. About a fifth of the library was added after this comparison: most of its magnets, ordered alloys and semimetals, every crystal of over 24 atoms, and those with Pr, Nd or a noble gas.", "properties": {"work of separation": {"bar": "missed, with an error in a change of 1.18 J/m², against a bar of 0.45 and 1.44 for predicting no change", "least_change_taken_as_resolved": "1.45 J/m²"}, "contact potential": {"bar": "missed, with an error in a change of 0.41 eV, against a bar of 0.30 and 0.82 for predicting no change", "least_change_taken_as_resolved": "0.45 eV"}}}, "known_limit": "Where our DFT code holds a lanthanide's 4f shell in the core, it uses pslibrary's PAW files with an added f projector. That projector was set by agreement with VASP, so a repeat in VASP isn't wholly independent.", "warnings": ["The 4f electrons of Dy are held in the core, as for a trivalent atom, by pslibrary's PAW files with an added f projector that was set by agreement with VASP.", "Nothing tests how far the two crystals would react in time, or whether this interface could be grown. Other faces, endings or oxygen contents can give very different values."], "caution": "Some of these results are doubtful; see the notes after them.", "substrate": {"formula": "LaSn3", "space_group": "Pm-3m", "lattice_lengths_A": [4.781, 4.781, 4.781], "face": "(111)", "cells_in_the_ending": 1, "outer_planes_before_relaxing": "LaSn₃, LaSn₃ at 2.8 Å", "on_the_relaxed_bare_face": "each element's outermost atom lies at a depth of 0.0 Å for Sn and 0.2 Å for La", "bare_work_function_eV": 3.72}, "film": {"formula": "DyH2", "space_group": "Fm-3m", "lattice_lengths_A": [5.168, 5.168, 5.168], "face": "(111)", "cells_in_the_ending": 1, "outer_planes_before_relaxing": "H, Dy at 0.7 Å, H at 1.5 Å, H at 3.0 Å", "on_the_relaxed_bare_face": "each element's outermost atom lies at a depth of 0.0 Å for H and 0.9 Å for Dy", "note": "The lattice lengths are the unstrained crystal's, and the bare levels the strained film's.", "bare_work_function_eV": 2.88}, "fit": "13 cells of DyH₂(111) on 4 of LaSn₃(111), with [4-1-3] along [10-1], in 158.4 Å² and 236 atoms; the film is strained by +2.6% and +2.6% in the plane and −0.7% along its normal", "values": {"work_of_separation_J_per_m2": 1.3, "shortest_distance_across_A": 2.52, "contact_potential_eV": -0.84}, "standard_errors": {}, "definitions": {"work_of_separation_J_per_m2": "The energy to part the interface into two relaxed slabs, with the film still strained.", "shortest_distance_across_A": "The shortest distance between an atom of the substrate and one of the film.", "contact_potential_eV": "The film's work function less the substrate's, on the bare faces that join."}, "search": ["the learned potential PET-MAD, with D3's dispersion, relaxed 32 placings, and has a work of separation of 1.53 J/m² for this one", "LaSn₃ ends, before relaxing and in one cell of its face, in LaSn₃, LaSn₃ at 2.8 Å", "DyH₂ ends, before relaxing and in one cell of its face, in H, Dy at 0.7 Å, H at 1.5 Å, H at 3.0 Å", "the potential has no spin, and was given Y in place of Dy"], "other_endings": [], "bonding": "shortest distance across 2.52 Å (H–La, the film's atom first); contacts within 1.17 times their covalent radii and 0.7 Å of both atoms' shortest: H–La 1.9 per nm² at 2.52–2.53 Å, Dy–Sn 17.0 per nm² at 3.08–3.70 Å, Dy–La 1.9 per nm² at 3.92–3.95 Å", "structure": {"cell_A": [[13.523, 0.0, 0.0], [-6.762, 11.711, 0.0], [0.0, 0.0, 38.4]], "symbols": "La Sn Sn Sn La Sn Sn Sn La Sn Sn Sn La Sn Sn Sn La Sn Sn Sn La Sn Sn Sn La Sn Sn Sn La Sn Sn Sn La Sn Sn Sn La Sn Sn Sn La Sn Sn Sn La Sn Sn Sn La Sn Sn Sn La Sn Sn Sn La Sn Sn Sn La Sn Sn Sn La Sn Sn Sn La Sn Sn Sn La Sn Sn Sn La Sn Sn Sn H Dy H H Dy H H Dy H H Dy H H Dy H H Dy H H Dy H H Dy H H Dy H H Dy H H Dy H H Dy H H Dy H H Dy H H Dy H H Dy H H Dy H H Dy H H Dy H H Dy H H Dy H H Dy H H Dy H H Dy H H Dy H H Dy H H Dy H H Dy H H Dy H H Dy H H Dy H H Dy H H Dy H H Dy H H Dy H H Dy H H Dy H H Dy H H Dy H H Dy H H Dy H H Dy H H Dy H H Dy H H Dy H H Dy H H Dy H H Dy H H Dy H H Dy H H Dy H H Dy H", "substrate_atoms": 80, "positions_from_the_learned_potential_A": [[-0.0, 3.91, 7.5], [4.91, 1.07, 7.32], [3.38, 3.72, 7.32], [1.84, 1.07, 7.31], [6.75, 11.71, 10.13], [1.75, 2.89, 10.05], [3.38, 0.09, 10.04], [11.76, 2.89, 10.04], [3.38, 1.95, 12.8], [-1.69, 4.88, 12.8], [0.0, 1.95, 12.8], [1.69, 4.88, 12.8], [-0.03, 3.88, 15.52], [5.07, 0.99, 15.54], [3.37, 3.81, 15.41], [1.73, 1.01, 15.47], [0.02, 0.01, 17.98], [1.22, 3.09, 18.57], [3.62, 0.12, 18.5], [11.66, 3.03, 18.51], [-3.38, 9.76, 7.5], [1.53, 6.93, 7.32], [-0.0, 9.57, 7.32], [-1.54, 6.92, 7.31], [10.13, 5.86, 10.13], [-1.63, 8.75, 10.05], [-0.01, 5.94, 10.04], [8.38, 8.75, 10.04], [0.0, 7.81, 12.8], [-5.07, 10.74, 12.8], [-3.38, 7.81, 12.8], [-1.69, 10.74, 12.8], [-3.41, 9.81, 15.52], [1.66, 6.83, 15.5], [0.01, 9.74, 15.49], [-1.67, 6.87, 15.49], [9.99, 6.11, 18.03], [-1.55, 9.02, 18.22], [-0.25, 5.82, 18.25], [-4.67, 9.14, 18.57], [6.76, 3.91, 7.5], [11.67, 1.07, 7.32], [10.14, 3.72, 7.32], [8.6, 1.07, 7.31], [-0.01, 11.71, 10.13], [8.51, 2.89, 10.05], [10.14, 0.09, 10.04], [5.0, 2.89, 10.04], [10.14, 1.95, 12.8], [5.07, 4.88, 12.8], [6.76, 1.95, 12.8], [8.45, 4.88, 12.8], [6.76, 3.91, 15.72], [11.77, 1.0, 15.5], [10.13, 3.91, 15.51], [8.52, 1.02, 15.4], [7.1, 0.02, 18.03], [8.48, 3.07, 18.65], [3.51, 11.16, 18.58], [5.24, 2.86, 18.66], [3.38, 9.76, 7.5], [8.29, 6.93, 7.32], [6.76, 9.57, 7.32], [5.22, 6.92, 7.31], [3.37, 5.86, 10.13], [5.13, 8.75, 10.05], [6.76, 5.94, 10.04], [1.62, 8.75, 10.04], [6.76, 7.81, 12.8], [1.69, 10.74, 12.8], [3.38, 7.81, 12.8], [5.07, 10.74, 12.8], [3.42, 9.76, 15.51], [8.38, 6.88, 15.41], [6.76, 9.69, 15.5], [5.07, 6.82, 15.51], [3.28, 5.58, 18.03], [5.12, 8.54, 18.5], [6.66, 5.76, 18.67], [1.85, 8.55, 18.23], [5.77, 8.11, 31.09], [5.26, 10.21, 30.19], [3.7, 8.7, 29.55], [5.25, 10.21, 28.0], [3.7, 8.71, 27.25], [5.77, 8.11, 26.53], [3.69, 8.71, 24.99], [5.78, 8.12, 24.31], [5.23, 10.22, 23.56], [5.77, 8.19, 22.07], [5.22, 10.25, 21.29], [3.65, 8.75, 21.16], [2.13, 7.21, 31.09], [1.62, 9.31, 30.19], [0.05, 7.8, 29.55], [1.61, 9.31, 28.0], [0.05, 7.81, 27.25], [2.13, 7.21, 26.53], [0.05, 7.8, 24.98], [2.13, 7.21, 24.29], [1.61, 9.29, 23.5], [2.17, 7.18, 22.04], [1.58, 9.37, 21.22], [0.05, 7.81, 21.03], [4.73, 4.5, 31.09], [4.22, 6.6, 30.19], [2.66, 5.1, 29.55], [4.21, 6.6, 28.0], [2.66, 5.1, 27.25], [4.73, 4.5, 26.53], [2.66, 5.11, 24.98], [4.71, 4.5, 24.28], [4.22, 6.64, 23.54], [4.62, 4.56, 22.02], [4.3, 6.69, 21.29], [2.79, 5.24, 20.51], [-1.51, 6.31, 31.09], [-2.02, 8.41, 30.19], [-3.59, 6.9, 29.55], [-2.03, 8.41, 28.0], [-3.59, 6.91, 27.25], [-1.51, 6.3, 26.53], [-3.59, 6.89, 24.98], [-1.51, 6.3, 24.29], [-2.02, 8.41, 23.5], [-1.55, 6.27, 22.03], [-2.06, 8.34, 21.21], [-3.54, 6.71, 20.51], [1.09, 3.6, 31.09], [0.58, 5.7, 30.19], [-0.99, 4.2, 29.55], [0.57, 5.7, 28.0], [-0.99, 4.2, 27.25], [1.09, 3.6, 26.53], [-0.99, 4.2, 24.99], [1.11, 3.61, 24.3], [0.55, 5.71, 23.5], [1.2, 3.65, 22.05], [0.64, 5.7, 21.22], [-0.92, 4.2, 21.19], [3.69, 0.9, 31.09], [3.18, 3.0, 30.19], [1.61, 1.5, 29.55], [3.17, 3.0, 28.0], [1.61, 1.5, 27.25], [3.69, 0.9, 26.53], [1.61, 1.5, 24.99], [3.67, 0.9, 24.31], [3.16, 2.99, 23.5], [3.6, 0.85, 22.07], [3.18, 2.98, 21.18], [1.62, 1.45, 21.06], [8.37, 5.41, 31.09], [7.86, 7.51, 30.19], [6.3, 6.0, 29.55], [7.85, 7.5, 28.0], [6.3, 6.0, 27.25], [8.37, 5.4, 26.53], [6.29, 6.0, 24.98], [8.39, 5.42, 24.28], [7.85, 7.51, 23.5], [8.47, 5.45, 22.02], [7.82, 7.49, 21.19], [6.31, 6.03, 21.95], [10.97, 2.7, 31.09], [10.46, 4.8, 30.19], [8.9, 3.3, 29.55], [10.46, 4.8, 28.0], [8.9, 3.3, 27.25], [10.97, 2.7, 26.53], [8.89, 3.3, 24.98], [10.98, 2.68, 24.31], [10.48, 4.77, 23.53], [11.04, 2.64, 22.07], [10.49, 4.67, 21.29], [8.91, 3.26, 21.92], [0.05, 0.0, 31.09], [-0.46, 2.1, 30.19], [11.5, 0.6, 29.55], [-0.47, 2.1, 28.0], [11.5, 0.6, 27.25], [-6.71, 11.71, 26.53], [11.49, 0.59, 24.99], [-6.71, 11.71, 24.33], [-0.45, 2.11, 23.57], [-6.72, 11.71, 22.11], [-0.42, 2.09, 21.29], [11.53, 0.63, 21.04], [-4.11, 9.01, 31.09], [-4.63, 11.11, 30.19], [7.34, 9.6, 29.55], [-4.63, 11.11, 28.0], [7.34, 9.61, 27.25], [-4.11, 9.01, 26.53], [7.34, 9.6, 24.99], [-4.11, 8.98, 24.3], [-4.64, 11.08, 23.57], [-4.13, 8.88, 22.05], [-4.67, 11.06, 21.29], [7.28, 9.6, 21.1], [7.33, 1.8, 31.09], [6.82, 3.9, 30.19], [5.26, 2.4, 29.55], [6.81, 3.9, 28.0], [5.26, 2.4, 27.25], [7.33, 1.8, 26.53], [5.25, 2.4, 24.98], [7.34, 1.78, 24.28], [6.81, 3.9, 23.57], [7.33, 1.68, 22.02], [6.82, 3.89, 21.37], [5.21, 2.4, 21.95], [3.17, 10.81, 31.09], [9.42, 1.2, 30.19], [1.09, 11.41, 29.55], [9.42, 1.2, 28.0], [1.09, 11.41, 27.25], [3.17, 10.81, 26.53], [1.08, 11.41, 24.98], [3.15, 10.82, 24.29], [9.42, 1.2, 23.5], [3.07, 10.88, 22.05], [9.42, 1.22, 21.18], [0.89, 11.46, 20.51], [-0.47, 9.91, 31.09], [5.78, 0.3, 30.19], [-2.55, 10.5, 29.55], [5.77, 0.3, 28.0], [-2.55, 10.51, 27.25], [-0.47, 9.91, 26.53], [-2.56, 10.51, 24.99], [-0.47, 9.9, 24.29], [5.73, 0.29, 23.54], [-0.48, 9.95, 22.04], [5.63, 0.32, 21.3], [-2.59, 10.44, 21.16]], "relaxed_positions_A": [[-0.0, 3.91, 7.5], [4.91, 1.07, 7.32], [3.38, 3.72, 7.32], [1.84, 1.07, 7.31], [6.75, 11.71, 10.13], [1.75, 2.89, 10.05], [3.38, 0.09, 10.04], [11.76, 2.89, 10.04], [3.38, 1.95, 12.8], [-1.69, 4.88, 12.8], [0.0, 1.95, 12.8], [1.69, 4.88, 12.8], [-0.01, 3.87, 15.54], [5.12, 0.96, 15.53], [3.38, 3.83, 15.41], [1.74, 1.0, 15.54], [0.0, -0.0, 18.04], [1.15, 3.1, 18.69], [3.61, 0.16, 18.53], [11.61, 3.04, 18.53], [-3.38, 9.76, 7.5], [1.53, 6.93, 7.32], [-0.0, 9.57, 7.32], [-1.54, 6.92, 7.31], [10.13, 5.86, 10.13], [-1.63, 8.75, 10.05], [-0.01, 5.94, 10.04], [8.38, 8.75, 10.04], [0.0, 7.81, 12.8], [-5.07, 10.74, 12.8], [-3.38, 7.81, 12.8], [-1.69, 10.74, 12.8], [-3.41, 9.77, 15.53], [1.68, 6.84, 15.56], [0.01, 9.74, 15.57], [-1.66, 6.86, 15.57], [9.9, 6.14, 18.08], [-1.5, 9.14, 18.35], [-0.35, 5.82, 18.34], [-4.61, 9.19, 18.69], [6.76, 3.91, 7.5], [11.67, 1.07, 7.32], [10.14, 3.72, 7.32], [8.6, 1.07, 7.31], [-0.01, 11.71, 10.13], [8.51, 2.89, 10.05], [10.14, 0.09, 10.04], [5.0, 2.89, 10.04], [10.14, 1.95, 12.8], [5.07, 4.88, 12.8], [6.76, 1.95, 12.8], [8.45, 4.88, 12.8], [6.75, 3.9, 15.72], [11.77, 1.02, 15.56], [10.12, 3.97, 15.51], [8.51, 1.04, 15.42], [7.15, 0.08, 18.08], [8.45, 3.11, 18.75], [3.54, 11.12, 18.66], [5.27, 2.87, 18.73], [3.38, 9.76, 7.5], [8.29, 6.93, 7.32], [6.76, 9.57, 7.32], [5.22, 6.92, 7.31], [3.37, 5.86, 10.13], [5.13, 8.75, 10.05], [6.76, 5.94, 10.04], [1.62, 8.75, 10.04], [6.76, 7.81, 12.8], [1.69, 10.74, 12.8], [3.38, 7.81, 12.8], [5.07, 10.74, 12.8], [3.4, 9.78, 15.51], [8.4, 6.84, 15.4], [6.74, 9.7, 15.55], [5.03, 6.79, 15.51], [3.27, 5.5, 18.08], [5.16, 8.51, 18.55], [6.64, 5.74, 18.76], [1.96, 8.49, 18.34], [5.76, 8.1, 31.06], [5.24, 10.2, 30.16], [3.68, 8.7, 29.53], [5.24, 10.2, 27.97], [3.68, 8.7, 27.23], [5.76, 8.1, 26.5], [3.68, 8.71, 24.97], [5.77, 8.11, 24.33], [5.22, 10.22, 23.56], [5.76, 8.19, 22.08], [5.21, 10.23, 21.33], [3.64, 8.75, 21.28], [2.12, 7.2, 31.06], [1.6, 9.3, 30.16], [0.04, 7.8, 29.53], [1.6, 9.3, 27.97], [0.04, 7.8, 27.23], [2.12, 7.2, 26.5], [0.04, 7.8, 24.96], [2.13, 7.19, 24.29], [1.6, 9.29, 23.52], [2.15, 7.2, 22.04], [1.56, 9.39, 21.26], [0.03, 7.8, 21.07], [4.72, 4.5, 31.06], [4.2, 6.6, 30.16], [2.64, 5.1, 29.53], [4.2, 6.6, 27.97], [2.64, 5.1, 27.23], [4.72, 4.5, 26.5], [2.64, 5.11, 24.99], [4.68, 4.51, 24.3], [4.21, 6.64, 23.54], [4.64, 4.54, 22.02], [4.28, 6.7, 21.33], [2.78, 5.23, 20.54], [-1.52, 6.3, 31.06], [-2.04, 8.4, 30.16], [-3.6, 6.9, 29.53], [-2.04, 8.4, 27.97], [-3.6, 6.9, 27.23], [-1.52, 6.3, 26.5], [-3.59, 6.9, 24.99], [-1.54, 6.3, 24.29], [-2.02, 8.41, 23.52], [-1.54, 6.28, 22.04], [-2.11, 8.34, 21.26], [-3.57, 6.72, 20.54], [1.08, 3.6, 31.06], [0.56, 5.7, 30.16], [-1.0, 4.19, 29.53], [0.56, 5.7, 27.97], [-1.0, 4.2, 27.23], [1.08, 3.6, 26.5], [-1.0, 4.2, 24.97], [1.11, 3.62, 24.3], [0.55, 5.72, 23.52], [1.18, 3.65, 22.07], [0.65, 5.69, 21.26], [-0.94, 4.21, 21.29], [3.68, 0.9, 31.06], [3.16, 3.0, 30.16], [1.6, 1.49, 29.53], [3.16, 3.0, 27.97], [1.6, 1.5, 27.23], [3.68, 0.9, 26.5], [1.6, 1.5, 24.98], [3.67, 0.9, 24.33], [3.15, 2.99, 23.51], [3.61, 0.86, 22.08], [3.15, 2.98, 21.25], [1.61, 1.48, 21.31], [8.36, 5.4, 31.06], [7.84, 7.5, 30.16], [6.28, 6.0, 29.53], [7.84, 7.5, 27.97], [6.28, 6.0, 27.23], [8.36, 5.4, 26.5], [6.29, 5.99, 24.98], [8.39, 5.43, 24.3], [7.84, 7.52, 23.51], [8.44, 5.45, 22.03], [7.83, 7.51, 21.25], [6.29, 6.04, 22.0], [10.96, 2.7, 31.06], [10.44, 4.8, 30.16], [8.88, 3.29, 29.53], [10.44, 4.8, 27.97], [8.88, 3.3, 27.23], [10.96, 2.7, 26.5], [8.88, 3.3, 24.98], [10.97, 2.69, 24.32], [10.47, 4.77, 23.54], [11.03, 2.65, 22.08], [10.48, 4.69, 21.34], [8.91, 3.27, 21.99], [0.04, -0.0, 31.06], [-0.48, 2.1, 30.16], [11.48, 0.59, 29.53], [-0.48, 2.1, 27.97], [11.48, 0.59, 27.23], [-6.72, 11.71, 26.5], [11.48, 0.59, 24.98], [-6.72, 11.71, 24.34], [-0.45, 2.11, 23.57], [-6.73, 11.71, 22.08], [-0.45, 2.11, 21.34], [11.51, 0.63, 21.18], [-4.12, 9.01, 31.06], [-4.64, 11.1, 30.16], [7.32, 9.6, 29.53], [-4.64, 11.1, 27.97], [7.32, 9.6, 27.23], [-4.12, 9.0, 26.5], [7.33, 9.6, 24.98], [-4.12, 8.97, 24.3], [-4.65, 11.08, 23.57], [-4.13, 8.9, 22.06], [-4.66, 11.08, 21.33], [7.29, 9.61, 21.31], [7.32, 1.8, 31.06], [6.8, 3.9, 30.16], [5.24, 2.39, 29.53], [6.8, 3.9, 27.97], [5.24, 2.4, 27.23], [7.32, 1.8, 26.5], [5.25, 2.4, 24.98], [7.33, 1.75, 24.3], [6.8, 3.9, 23.61], [7.33, 1.71, 22.02], [6.8, 3.9, 21.44], [5.2, 2.39, 21.97], [3.16, 10.81, 31.06], [9.4, 1.2, 30.16], [1.08, 11.4, 29.53], [9.4, 1.19, 27.97], [1.08, 11.41, 27.23], [3.16, 10.8, 26.5], [1.08, 11.4, 24.99], [3.13, 10.82, 24.3], [9.42, 1.19, 23.51], [3.08, 10.87, 22.06], [9.42, 1.2, 21.24], [0.9, 11.47, 20.54], [-0.48, 9.91, 31.06], [5.76, 0.29, 30.16], [-2.56, 10.5, 29.53], [5.76, 0.29, 27.97], [-2.56, 10.5, 27.23], [-0.48, 9.9, 26.5], [-2.56, 10.5, 24.97], [-0.47, 9.92, 24.29], [5.73, 0.29, 23.54], [-0.5, 9.93, 22.04], [5.64, 0.32, 21.33], [-2.59, 10.46, 21.28]], "largest_force_eV_per_A": 0.024}, "notes_on_the_results": {"warnings": ["The joined cell has rearranged, moving an atom of H in DyH₂ by 1.4 Å, and another search could end elsewhere."]}, "run_times": ["structure search with the learned potential PET-MAD and D3 (236 atoms): 423 s on 16 vCPUs (AMD EPYC).", "r²SCAN+rVV10 relaxation of a slab in our DFT code, 3 runs (80 to 236 atoms): 133 to 809 s each on 16 vCPUs (AMD EPYC, Intel Xeon).", "r²SCAN+rVV10 single point of a slab in our DFT code (236 atoms): 831 s on 60 vCPUs (Intel Xeon).", "r²SCAN+rVV10 single point of a slab in our DFT code, 2 runs (80 to 156 atoms): 198 to 267 s each on 16 vCPUs (AMD EPYC)."]}